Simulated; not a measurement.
{"formula": "Ti2InN", "space_group": "P6_3/mmc", "property": "Bader charges", "method": {"name": "r²SCAN, with Bader's analysis of the density", "program": "our DFT code", "known_error": "In our tests on over 100 crystals, our DFT code's and VASP's mean charges of an element differed by 0.01 e in the median, and by about 0.3 e at most, in perchlorates, where our DFT code's match a calculation with all the electrons."}, "notes": ["A Bader charge is not an oxidation state: in a salt it's usually smaller, and in an alloy it also counts how the atoms share the space.", "Our own script averages the atoms' charges, and gives any maximum of the density on a bond between two like atoms of a non-metal or metalloid to those atoms.", "Electrons between the atoms, as in an electride, count as an atom's unless the density has a maximum there."], "values": {"mean_charges_e": {"Ti": 1.41, "In": -0.87, "N": -1.95}, "mean_basin_volumes_Å3": {"Ti": 10.3, "In": 24.6, "N": 11.9}}, "structure": {"cell": {"a": 3.072, "c": 14.001}, "sites": [["Ti", "4f", "1/3", "2/3", 0.5795], ["In", "2c", "1/3", "2/3", 0.25], ["N", "2a", 0, 0, 0]], "relaxed_in": "r²SCAN", "starting_structure": "a calculated one from the Materials Project"}, "ground_state": {"method": "r²SCAN", "program": "our DFT code", "energy_above_hull_meV_per_atom": 0, "magnetic_order": "none"}, "run_times": {"this_property": ["Our DFT code, r²SCAN single point with Bader charges (8 atoms, 1,024 k-points): 10 s on 4 vCPUs (AMD EPYC)."]}}